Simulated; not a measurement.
{"formula": "TlBaMnCl5", "space_group": "C2/c", "property": "refractive index and optical absorption", "method": {"name": "r²SCAN+U+rVV10 by independent particles, moved to HSE06's gap, without excitons, local fields, phonons or spin–orbit coupling", "program": "dft", "known_error": "We have no test on magnets, and in our tests on 54 other crystals with direct gaps over 1.2 eV, it missed the refractive index measured below the gap by 3% on average."}, "notes": ["In a magnet one shift for all transitions is crude, and those within an ion's own shell, which colour many such crystals, are missing. If p, d or f levels of Tl form a band edge, spin–orbit coupling mixes them, which can brighten a weak or forbidden transition, though not one that parity forbids, and can shrink the spread between polarisations.", "Spin–orbit coupling, which is left out, narrows the band gap by an estimated 0.33 eV, and may move the onsets by as much.", "The onsets share the error of HSE06's gap. In our tests on 44 magnetic insulators of 3d metals, HSE06 missed the measured gap, mostly an edge of absorption, by 0.7 eV on average, and was usually too wide.", "Coordinates of k are in the reciprocal axes of the conventional cell.", "The remaining notes are on the crystal's structure and ground state.", "In our tests on five chlorides and bromides, the gap in r²SCAN with a U was up to 1.5 eV too narrow.", "With spin–orbit coupling a gap in r²SCAN+U+rVV10 is usually too narrow, so it needn't be nearer the real one than the gap without.", "r²SCAN+U+rVV10 can choose the wrong magnetic order, or give one to a crystal that really has none."], "caution": "The crystal's structure or ground state is in some doubt; see the notes after the results.", "values": {"refractive_index_at_long_wavelengths": 1.72, "electronic_permittivity": 2.96, "refractive_index_at_589_nm": 1.75, "refractive_index_at_589_nm_by_polarisation": {"at 7° from c": 1.72, "nearly perpendicular to the bc plane": 1.75, "along b": 1.78}, "birefringence_at_long_wavelengths": 0.053, "birefringence_at_589_nm": 0.059, "abbe_number": 33, "onset_of_direct_absorption_at_1_per_μm_eV": 5.4, "onset_above_band_gap_eV": 0.04, "onset_of_direct_absorption_at_10_per_μm_eV": 5.76, "direct_absorption_at_589_nm_per_μm": 0, "efficiency_of_an_ideal_solar_cell_0.5_μm_thick_by_direct_absorption_percent": 0.0}, "structure": {"cell": {"a": 8.999, "b": 12.685, "c": 9.956, "beta": 109.08}, "sites": [["Tl", "4e", 0, 0.3605, 0.25], ["Ba", "4a", 0, 0, 0], ["Mn", "4e", 0, 0.6808, 0.25], ["Cl", "4e", 0, 0.1244, 0.25], ["Cl", "8f", 0.1435, 0.2052, 0.6486], ["Cl", "8f", 0.1559, 0.4243, 0.9429]], "relaxed_in": "r²SCAN+U+rVV10 (U = 1.7 eV on Mn)", "starting_structure": "a calculated one from the Alexandria database"}, "ground_state": {"method": "r²SCAN+U+rVV10", "program": "dft", "energy_above_hull_meV_per_atom": 138, "magnetic_order": "antiferromagnetic", "kind_of_order_is_decided_in_this_method": false}, "notes_on_the_results": {"notes": ["Every transition is moved up by 0.73 eV, which makes the least direct gap 5.40 eV, as in HSE06. The band gap in HSE06 is 5.37 eV, and without phonons nothing is absorbed between the two.", "The transition across r²SCAN+U+rVV10's least direct gap, at the zone-boundary point k = (0.5, 0.5, −0.5), is weak: its Kane energy 2|p|²/m is 0.34 eV, as a mean over polarisations. The first transition at that point whose mean Kane energy is 1 eV or more lies 0.38 eV higher.", "Some polarisation reaches 1 per μm at 5.40 eV, and at 5.59 eV all of them do, a spread of 0.18 eV. The first polarisation lies along a and the last perpendicular to the ab plane, 87° apart.", "Up to 12 eV, the mean ε₂, smoothed by 0.1 eV, has peaks of 4.2 at 7.1 eV and 3.1 at 9.5 eV.", "The remaining notes are on the crystal's structure and ground state.", "The magnetic order is undecided, since the lowest states are too close to rank with confidence.", "The gap depends on the order: in r²SCAN+U+rVV10 and on the same k-points, another state, with a net moment of 5.0 μB per formula unit, has a gap that is 0.06 eV narrower."]}, "run_times": {"this_property": ["HSE06 single point with band energies (16 atoms, 12 k-points, bands at 7 k-points, spin-polarised): 90 s on 16 vCPUs (Intel Xeon).", "r²SCAN+U+rVV10 single point with independent-particle optics (16 atoms, 84 k-points, 185 bands, k·p interpolation between the k-points, spin-polarised): 8.2 min on 16 vCPUs (Intel Xeon).", "r²SCAN+U+rVV10 single point with independent-particle optics (16 atoms, 84 k-points, 1 k-point for the optics, 70 empty bands, spin-polarised): 1.8 min on 16 vCPUs (Intel Xeon).", "Together these used 3.1 vCPU-hours."]}}